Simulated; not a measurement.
{"formula": "ScZn2Ge2", "space_group": "Cmcm", "property": "optical response and colour of a metal", "method": {"name": "r²SCAN", "program": "dft", "known_error": "In our tests on 21 metals, its reflectance near 633 nm missed the measured one by 4 percentage points in the median, but by 19 to 28 in copper, TiN and AuAl₂, and in an earlier test by 38 in VN."}, "notes": ["The spectrum is that of independent particles, without local fields or spin–orbit coupling. The free electrons' damping isn't calculated, but taken as 0.1 eV. The transitions between bands are smeared by 0.1 eV, and their lifetimes, which would smooth peaks and dips, are left out.", "A reflectance is a flat surface's at normal incidence, and the colour is that of its mirror reflection in daylight. They and ε are means over polarisations. The film is free-standing and has that mean ε, and the sunlight is AM1.5G. The sphere is far smaller than the wavelength, and a value for a range is a mean over photon energy.", "The lowest plasmon is taken as the first energy at which ε₁ rises through zero with an ε₂ under 2, or under 5 if that zero is sharp. The strongest peak of energy loss can lie far higher. Over 8 eV ε₁ often grazes zero, so the plasmon can be many eV wide, and another zero could have counted. Its energy hasn't been tested against measurement."], "structure": {"cell": {"a": 3.881, "b": 21.927, "c": 3.882}, "sites": [["Sc", "4c", 0, 0.1508, 0.25], ["Zn", "4c", 0, 0.5431, 0.25], ["Zn", "4c", 0, 0.9588, 0.25], ["Ge", "4c", 0, 0.3769, 0.25], ["Ge", "4c", 0, 0.7496, 0.25]], "relaxed_in": "r²SCAN", "starting_structure": "a calculated one from the Alexandria database"}, "values": {"unscreened_plasma_energy_of_free_electrons_eV": 5.12, "least_unscreened_plasma_energy_over_polarisations_eV": 4.13, "polarisation_of_plasmon_and_onset": "along c", "lowest_plasmon_eV": 16.13, "interband_onset_eV": null, "reflectance_percent": {"450 nm": 61, "550 nm": 62, "633 nm": 61, "650 nm": 61}, "permittivity_at_633_nm": {"ε1": -2.3, "ε2": 31}, "interband_ε2": {"0.5 eV": 88, "0.75 eV": 57, "1 eV": 44, "1.25 eV": 34, "1.5 eV": 30, "2 eV": 30, "3 eV": 20, "5 eV": 7.8}, "plasmonic_quality_−ε1/ε2_at_633_nm": 0.08, "colour_CIELAB": {"L*": 83, "a*": -1, "b*": 0, "C*": 1}, "sunlight_absorbed_by_an_opaque_piece_percent": 35, "daylight_through_a_10_nm_film_percent": 14, "width_of_hyperbolic_range_eV": 0.0, "absorption_of_a_small_sphere_in_water_um2_per_um3": {"400 to 700 nm": 10, "700 to 1350 nm": 4.2}, "mean_interband_ε2_from_800_to_2500_nm": 47}, "ground_state": {"method": "r²SCAN", "program": "dft", "energy_above_hull_meV_per_atom": 29, "magnetic_order": "none"}, "notes_on_the_results": {"notes": ["The free electrons' plasma energy is 5.12 eV (5.4 along a, 4.1 along b and 5.7 along c). The plasmon is given for light polarised along c, where the crystal conducts best. That polarisation's ε₁ first rises through zero at 1.46 eV, but with an ε₂ of 27 that is too damped to count as a plasmon. The lowest zero that is sharp, or has little loss, is the plasmon at 16.13 eV.", "For light polarised along c, the ε₂ of the transitions between bands is already over 1 at 0.3 eV, the lowest energy that is looked at, so no onset is given. A clear window, in which it stays under 1 just above the plasmon, is looked for only where the plasmon lies under 5 eV.", "At 633 nm, depending on the polarisation, it reflects 57% along a, 66% along b and 60% along c, a contrast of 9 points.", "The absorption of a small sphere of it in water has no strong, clear peak between 0.5 and 5 eV, but rises to 52 μm² per μm³ by 5 eV. The sphere's plasmon needs ε₁ near −3.5 and a small ε₂.", "From 1.46 eV to 1.77 eV, ε₁ is negative for one polarisation and positive for another, and that is the widest of several such stretches. But to count as hyperbolic it has to be larger in size than ε₂ in both, and no such range is 0.05 eV wide. Within that stretch it comes nearest at 1.56 eV, where ε is −3.1 + 26i along a, −2.8 + 38i along b and 1.9 + 29i along c."]}, "run_times": {"this_property": ["r²SCAN single point with independent-particle optics (10 atoms, 495 k-points, 124 bands, k·p interpolation between the k-points): 1.9 min on 4 vCPUs (AMD EPYC)."]}}